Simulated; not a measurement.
{"formula": "BAs", "space_group": "F-43m", "property": "the elastic constants, and the bulk, shear and Young's moduli, in a hybrid", "method": {"name": "small strains in a hybrid, starting from the crystal as relaxed in r²SCANh", "program": "dft", "run_in": "r²SCANh", "as_run": ["The DFT code strained the relaxed crystal in r²SCANh. Its stresses are corrected for a coarse k-mesh by runs of r²SCAN."], "in_general": "The crystal is strained slightly along each independent direction, in the hybrid that relaxed it and its own magnetic order. Each cell's atoms are relaxed on a coarse k-mesh, and r²SCAN's change of stress on a fine one corrects for that, except in a magnetic or correlated insulator, or where a strain nearly closes r²SCAN's gap. The moduli are Hill's means at 0 K. The DFT code relaxes the crystal and each strained cell's atoms, and gives the stresses. Our own scripts combine them and fit the constants."}, "notes": ["The DFT code strained the relaxed crystal in r²SCANh. Its stresses are corrected for a coarse k-mesh by runs of r²SCAN."], "structure": {"cell": {"a": 4.774}, "sites": [["B", "4a", 0, 0, 0], ["As", "4c", 0.25, 0.25, 0.25]], "relaxed_in": "r²SCANh", "starting_structure": "a measured one from the Crystallography Open Database"}, "values": {"bulk_modulus_in_GPa": 145, "shear_modulus_in_GPa": 141, "Young's_modulus_in_GPa": 319}, "notes_on_the_results": {"notes": ["Elastic constants in GPa (atoms relaxed under strains of about 1%): C₁₁ = 297, C₁₂ = 68.7, C₄₄ = 162.", "A polycrystal, by Hill's mean: bulk modulus 145 GPa, shear modulus 141 GPa, Young's modulus 319 GPa, Poisson's ratio 0.13.", "Held at the hybrid's lattice and not its own, and with its atoms relaxed, r²SCAN gives a bulk modulus of 144 GPa and a shear modulus of 138 GPa."]}, "run_times": {"this_calculation": ["r²SCAN relaxation in a fixed cell for the elastic constants, 3 runs (2 atoms, 9×9×9 k-mesh): from 1 s (1 step) to 9 s (3 steps) on 4 vCPUs, summing to 15 s.", "r²SCANh relaxation in a fixed cell for the elastic constants, 2 runs (2 atoms, 6×6×6 k-mesh, 2 steps): 11 to 17 s each on 16 vCPUs (AMD EPYC).", "r²SCAN single point for the elastic constants, 4 runs (2 atoms): from 1 s (6×6×6 k-mesh) to 6 s (9×9×9 k-mesh) on 4 vCPUs, summing to 9 s.", "Together these used 9.1 vCPU-minutes."]}}